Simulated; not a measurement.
{"subject": "A step of wet etching: the Ta–O bond of TaO(OH)₂–OTaO(OH)₂, attacked in water by NH₂OH, by its O, with 3 further water molecules", "context": "The cluster is a free molecule that stands for one site of Ta₂O₅, with no lattice to hold it. A metal starts with at most four neighbours here, fewer than it has in many solids, and so may react far more easily than its film. Its levels include its uptake of water, which is taken to be fast, so they aren't like for like with a nonmetal's. It can take up only the case's own few waters, which it shares with any second metal, so it may still have too few. The etchant is met in hydroxylamine strippers. Clusters and etchants are crossed systematically, so this needn't be a workable etch, and one step's rate isn't a film's etch rate.", "cluster_smiles": "[O]=[Ta]([OH])([OH])[O:2][Ta:1](=[O])([OH])[OH]", "etchant_smiles": "[OH:3]N", "numbered_atoms": "1 is the centre, 2 leaves it, and 3 or an atom like it attacks. Protons on N, O, S and halogens are free to move, so the names are of the starting forms.", "total_charge": 0, "method": {"search": "A learned potential (OrbMol-v2), with a correction for the solvent that we fitted to DFT, searched at random for the complexes, intermediates and saddles, with protons passing directly or by way of the other molecules. It kept only paths on which the named etchant breaks the named bond, though a water may bind the centre too, and which leave the cluster's other bonds whole. So an attack by another of the molecules, on another bond or on a capping group may be faster. It also left out structures with a further bridge to a metal, which can be much lower. Most of that search ran on a quicker network that we taught to copy the potential, which then refined the lowest. A second search tried more of the waters on each metal, and other ways of sharing them and their protons, at the minima and saddles of the likelier paths, and a third did so again at those that then seemed to decide the barrier. DFT converged those that seemed clearly lower, and ωB97M-V chose among them. B3LYP-D4 binds each of a metal's ligands about 10 kJ/mol more weakly than ωB97M-V. That, and its liking for H₃O⁺, were then allowed for in choosing those forms, the paths and the side wells. All structures are closed shells, so no path by way of radicals, or of the solid's own electrons and holes, was searched.", "structures_and_vibrations": "B3LYP-D4 in PySCF, in a C-PCM continuum of water with SMD's radii (but at least 2 Å for metals), then converged the lowest candidates, followed each saddle downhill to both its ends by relaxations in short steps, and gave the vibrations, by differences of its forces. Its basis is def2-SVP on H to F, and def2-TZVP on heavier atoms without the main groups' f functions, with diffuse functions on N, chalcogens and halogens. Every structure, vibration and energy here is from DFT or beyond. ", "energies": "Final energies are single points by PySCF, in the def2-TZVPD basis with density fitting, in SMD's continuum of water at 25 °C, with SMD18's radii for Br and I and at least 2 Å for each metal. Elements past Kr have def2's scalar-relativistic core potentials, and there is no other relativity, no spin–orbit coupling and no counterpoise correction. The second continuum is C-PCM, with 1.2 times the van der Waals radii (1.32 Å for H, and at least 2.4 Å for metals) and no surface tensions. The values in a vacuum are on the same structures. There most ions with two or more negative charges don't bind their last electrons, which only the basis holds in. CCSD(T) is a composite estimate of its basis limit in a vacuum, with ωB97M-V's solvation energy added: Hartree–Fock in quadruple zeta, MP2's correlation extrapolated from triple and quadruple zeta (both by PySCF), and Psi4's DLPNO-CCSD(T) less its local MP2 in triple zeta, with its normal cut-offs, but for a tight one on pairs and looser ones on triples. The bases are jun-cc-pV(n+d)Z for H, B to F and Al to Cl, cc-pwCVnZ for the d block, and aug-cc-pwCVnZ less its highest diffuse shell for the heavier p block, with core potentials from Cu on. The d block's outer cores and the heavier p block's d shells are correlated, and other cores are frozen. On 14 small reactions of ours, the local approximation was 0.014 eV (0.6% of their mean size) from canonical CCSD(T) on average, and at most 0.04 eV (3%), and bound every complex a little too weakly.", "charges_and_bond_orders": "Charges, Wiberg's bond orders (both in intrinsic atomic orbitals) and frontier levels are ωB97M-V's in SMD. Atoms are numbered by their lines in that point's own structure, and angles are in degrees.", "free_energies": "A free energy adds to each method's energy the zero-point and thermal terms of a rigid rotor and harmonic oscillator, with Grimme's free-rotor entropy for soft modes, at 1 mol/L. Each state is the lowest arrangement that was found for it, with no symmetry number or entropy of conformers, so values are for one bond. Changes of conformer and of hydrogen bonds, the moves of protons away from an intermediate's centre or within the reactants' and products' complexes, and a metal's uptake of water are all taken to be fast.", "barriers_and_rates": "The barrier is the largest rise in free energy along the path, from the separate reactants, their complex, or any intermediate that is reached before that rise's top. B3LYP-D4, with estimated thermal terms, judges which minima off the path are so reached. But where such a minimum seemed deep enough to raise the barrier, and its way in lay within about 30 kJ/mol of that top, ωB97M-V at 25 °C settles it for all methods. Every method's barrier is along the path that is lowest by ωB97M-V, which needn't be its own lowest. Rates are Eyring's, with no tunnelling or recrossing. The continuum is that of pure water at 25 °C at every temperature, which is a rough stand-in for a hot or concentrated bath, and its own entropy is counted in the energy. Bringing molecules together costs a gas's entropy here, so a barrier from the separate reactants probably grows too fast with temperature, by roughly 15 kJ/mol in 100 K, and these rates give no reliable activation energy."}, "known_errors": "These calculations missed their check against measurements, in every method. On 31 measured rates of molecules in water, ωB97M-V's barriers are 13 kJ/mol (17%) off on average, which is over a hundredfold in rate. It orders 49 of 53 clearly different pairs of molecules' rates rightly, but its differences are about as far off as the measured ones are large. Against 19 etch rates of Si, Ge and their compounds, each taken as one site's barrier, it's 27 kJ/mol (30%) off, and orders only 16 of 21 clear pairs rightly, so it doesn't predict selectivities. Its 22 activation energies are 30 kJ/mol (51%) too low on average. No molecule tested an oxidation, fluoride's attack on Si, or any bond of Si or Ge but Si–O, and nothing tested HfO₂, ZrO₂, a low-k film or any III–V compound but AlN. For metals, ωB97M-V's barriers are 15 kJ/mol (29%) too low on average for eight exchanges on dissolved Al and Ga. Against nine etch rates of metals' oxides they are 44 (54%) too low, and order only 8 of 14 clear pairs rightly. In our own tests, three new searches in place of the one, with an earlier and less thorough way of following them up, moved 102 barriers by 4 kJ/mol (6%) on average, 13 of them by over 10, and by at most 26. Converging and vibrating the structures again in a triple-zeta basis on every atom moved 21 smaller cases' barriers by 1.2 kJ/mol (1.4%) on average, and by at most 4. The forces leave out the grid's response. Adding it, on a finer grid, moved 34 structures' free energies by 0.3 kJ/mol on average (0.4% of a typical barrier), and by at most 3.", "separate_reactants": {"about": "The zero of every level is the cluster alone at 1 mol/L, and the etchant together with its waters at 1 mol/L, each in the continuum. Its metal has taken up no more water there, so the other levels include any that it then binds.", "cluster": {"centre": "Ta6", "centre's_charge": 2.02, "centre's_neighbours": [{"atoms": "Ta6–O5", "group": "O(Ta), which leaves", "length_ang": 1.925, "bond_order": 0.86, "charge": -0.82, "hydrogen_bonds_accepted": 0}, {"atoms": "Ta6–O7", "group": "O", "length_ang": 1.758, "bond_order": 1.72, "charge": -0.82, "hydrogen_bonds_accepted": 0, "angle_from_the_leaving_atom": 108}, {"atoms": "Ta6–O8", "group": "OH", "length_ang": 1.923, "bond_order": 0.92, "charge": -0.82, "hydrogen_bonds_accepted": 0, "angle_from_the_leaving_atom": 110}, {"atoms": "Ta6–O9", "group": "OH", "length_ang": 1.923, "bond_order": 0.91, "charge": -0.82, "hydrogen_bonds_accepted": 0, "angle_from_the_leaving_atom": 110}], "highest_filled_eV": -11.182, "lowest_empty_eV": 0.544}, "etchant_with_its_waters": {"molecules": "H₃NO + 3 H₂O", "highest_filled_eV": -10.059}}, "mechanism": "binding first: the metal takes a new group, beside its waters or in place of one, and the bond breaks afterwards", "lowest_path_found": [{"point": "the reactants' complex", "molecules": "Ta₂H₉O₁₀⁻ + H₄NO⁺", "free_energy_at_25_C_kJ_per_mol": {"ωB97M-V": -74.9, "PBE0-D3(BJ)": -60.0, "r²SCAN-D4": -78.6, "LC-ωPBE-D3(BJ)": -78.9, "ωB97M-V in C-PCM": -115.3}, "energy_without_thermal_terms_by_ωB97M-V_kJ_per_mol": -147.6, "centre": "Ta6", "centre's_charge": 1.99, "centre's_neighbours": [{"atoms": "Ta6–O5", "group": "O(Ta), which leaves", "length_ang": 1.923, "bond_order": 0.91, "charge": -0.82, "hydrogen_bonds_accepted": 0}, {"atoms": "Ta6–O7", "group": "OH", "length_ang": 1.952, "bond_order": 0.87, "charge": -0.83, "hydrogen_bonds_accepted": 0, "angle_from_the_leaving_atom": 96}, {"atoms": "Ta6–O8", "group": "OH", "length_ang": 2.019, "bond_order": 0.69, "charge": -0.84, "hydrogen_bonds_accepted": 1, "angle_from_the_leaving_atom": 90}, {"atoms": "Ta6–O9", "group": "OH", "length_ang": 1.992, "bond_order": 0.76, "charge": -0.88, "hydrogen_bonds_accepted": 0, "angle_from_the_leaving_atom": 159}, {"atoms": "Ta6–O13", "group": "OH₂", "length_ang": 2.253, "bond_order": 0.32, "charge": -0.72, "hydrogen_bonds_accepted": 0, "angle_from_the_leaving_atom": 79}, {"atoms": "Ta6–O14", "group": "OH", "length_ang": 1.952, "bond_order": 0.86, "charge": -0.83, "hydrogen_bonds_accepted": 0, "angle_from_the_leaving_atom": 100}]}, {"point": "saddle 1", "what": "Between the two ends of its descents, Ta6–O10 forms and H24 moves from O10 to O1.", "unstable_mode_per_cm": "100i", "that_mode_mostly_changes": ["Ta6–O10"], "free_energy_at_25_C_kJ_per_mol": {"ωB97M-V": -68.4, "PBE0-D3(BJ)": -50.2, "r²SCAN-D4": -71.0, "LC-ωPBE-D3(BJ)": -71.9, "ωB97M-V in C-PCM": -110.9}, "energy_without_thermal_terms_by_ωB97M-V_kJ_per_mol": -139.2, "centre": "Ta6", "centre's_charge": 1.93, "centre's_neighbours": [{"atoms": "Ta6–O5", "group": "O(Ta), which leaves", "length_ang": 1.949, "bond_order": 0.8, "charge": -0.83, "hydrogen_bonds_accepted": 0}, {"atoms": "Ta6–O7", "group": "OH", "length_ang": 1.967, "bond_order": 0.79, "charge": -0.87, "hydrogen_bonds_accepted": 0, "angle_from_the_leaving_atom": 136}, {"atoms": "Ta6–O9", "group": "O", "length_ang": 1.762, "bond_order": 1.72, "charge": -0.8, "hydrogen_bonds_accepted": 0, "angle_from_the_leaving_atom": 108}, {"atoms": "Ta6–O10", "group": "OH(N)", "length_ang": 3.206, "bond_order": 0.04, "charge": -0.52, "hydrogen_bonds_accepted": 0, "angle_from_the_leaving_atom": 71}, {"atoms": "Ta6–O13", "group": "OH₂", "length_ang": 2.247, "bond_order": 0.33, "charge": -0.72, "hydrogen_bonds_accepted": 0, "angle_from_the_leaving_atom": 79}, {"atoms": "Ta6–O14", "group": "OH", "length_ang": 1.975, "bond_order": 0.79, "charge": -0.83, "hydrogen_bonds_accepted": 1, "angle_from_the_leaving_atom": 94}], "other_changing_bonds": [{"atoms": "O1–H24", "length_ang": 1.483, "bond_order": 0.21}, {"atoms": "O10–H24", "length_ang": 1.044, "bond_order": 0.62}]}, {"point": "intermediate 1", "what": "an intermediate with the bond whole, and a new group other than water on the metal", "molecules": "Ta₂H₁₃NO₁₁", "free_energy_at_25_C_kJ_per_mol": {"ωB97M-V": -112.2, "PBE0-D3(BJ)": -85.3, "r²SCAN-D4": -111.8, "LC-ωPBE-D3(BJ)": -115.6, "ωB97M-V in C-PCM": -163.3}, "energy_without_thermal_terms_by_ωB97M-V_kJ_per_mol": -182.5, "centre": "Ta6", "centre's_charge": 1.97, "centre's_neighbours": [{"atoms": "Ta6–O5", "group": "O(Ta), which leaves", "length_ang": 1.98, "bond_order": 0.74, "charge": -0.81, "hydrogen_bonds_accepted": 0}, {"atoms": "Ta6–O7", "group": "OH", "length_ang": 2.04, "bond_order": 0.64, "charge": -0.83, "hydrogen_bonds_accepted": 1, "angle_from_the_leaving_atom": 83}, {"atoms": "Ta6–O8", "group": "OH", "length_ang": 1.968, "bond_order": 0.83, "charge": -0.84, "hydrogen_bonds_accepted": 0, "angle_from_the_leaving_atom": 167}, {"atoms": "Ta6–O9", "group": "OH", "length_ang": 1.961, "bond_order": 0.85, "charge": -0.83, "hydrogen_bonds_accepted": 0, "angle_from_the_leaving_atom": 87}, {"atoms": "Ta6–O10", "group": "O(N)", "length_ang": 2.125, "bond_order": 0.5, "charge": -0.63, "hydrogen_bonds_accepted": 0, "angle_from_the_leaving_atom": 86}, {"atoms": "Ta6–O14", "group": "OH", "length_ang": 1.952, "bond_order": 0.87, "charge": -0.82, "hydrogen_bonds_accepted": 0, "angle_from_the_leaving_atom": 101}]}, {"point": "saddle 2", "what": "Between the two ends of its descents, H21 moves from N11 to O5.", "unstable_mode_per_cm": "797i", "that_mode_mostly_changes": ["N11–H21", "O5–H21"], "free_energy_at_25_C_kJ_per_mol": {"ωB97M-V": -75.4, "PBE0-D3(BJ)": -57.1, "r²SCAN-D4": -89.1, "LC-ωPBE-D3(BJ)": -82.5, "ωB97M-V in C-PCM": -121.9}, "energy_without_thermal_terms_by_ωB97M-V_kJ_per_mol": -141.6, "centre": "Ta6", "centre's_charge": 1.98, "centre's_neighbours": [{"atoms": "Ta6–O5", "group": "OH(Ta), which leaves", "length_ang": 2.05, "bond_order": 0.61, "charge": -0.83, "hydrogen_bonds_accepted": 0}, {"atoms": "Ta6–O7", "group": "OH", "length_ang": 1.91, "bond_order": 0.99, "charge": -0.81, "hydrogen_bonds_accepted": 0, "angle_from_the_leaving_atom": 87}, {"atoms": "Ta6–O8", "group": "OH", "length_ang": 1.935, "bond_order": 0.91, "charge": -0.8, "hydrogen_bonds_accepted": 0, "angle_from_the_leaving_atom": 102}, {"atoms": "Ta6–O9", "group": "OH", "length_ang": 1.936, "bond_order": 0.91, "charge": -0.8, "hydrogen_bonds_accepted": 0, "angle_from_the_leaving_atom": 158}, {"atoms": "Ta6–O10", "group": "O(N)", "length_ang": 2.043, "bond_order": 0.67, "charge": -0.6, "hydrogen_bonds_accepted": 0, "angle_from_the_leaving_atom": 77}, {"atoms": "Ta6–O14", "group": "OH₂", "length_ang": 2.253, "bond_order": 0.32, "charge": -0.73, "hydrogen_bonds_accepted": 0, "angle_from_the_leaving_atom": 79}], "other_changing_bonds": [{"atoms": "O5–H21", "length_ang": 1.163, "bond_order": 0.46}, {"atoms": "N11–H21", "length_ang": 1.332, "bond_order": 0.38}]}, {"point": "intermediate 2", "what": "an intermediate with the bond whole, and a new group other than water on the metal", "molecules": "Ta₂H₁₃NO₁₁", "free_energy_at_25_C_kJ_per_mol": {"ωB97M-V": -87.6, "PBE0-D3(BJ)": -60.8, "r²SCAN-D4": -85.9, "LC-ωPBE-D3(BJ)": -89.3, "ωB97M-V in C-PCM": -124.2}, "energy_without_thermal_terms_by_ωB97M-V_kJ_per_mol": -160.7, "centre": "Ta6", "centre's_charge": 1.98, "centre's_neighbours": [{"atoms": "Ta6–O5", "group": "OH(Ta), which leaves", "length_ang": 2.171, "bond_order": 0.41, "charge": -0.83, "hydrogen_bonds_accepted": 0}, {"atoms": "Ta6–O7", "group": "OH", "length_ang": 1.933, "bond_order": 0.91, "charge": -0.83, "hydrogen_bonds_accepted": 0, "angle_from_the_leaving_atom": 83}, {"atoms": "Ta6–O8", "group": "OH", "length_ang": 1.961, "bond_order": 0.83, "charge": -0.84, "hydrogen_bonds_accepted": 0, "angle_from_the_leaving_atom": 85}, {"atoms": "Ta6–O9", "group": "OH", "length_ang": 1.963, "bond_order": 0.84, "charge": -0.84, "hydrogen_bonds_accepted": 0, "angle_from_the_leaving_atom": 85}, {"atoms": "Ta6–O10", "group": "O(N)", "length_ang": 2.116, "bond_order": 0.52, "charge": -0.62, "hydrogen_bonds_accepted": 0, "angle_from_the_leaving_atom": 87}, {"atoms": "Ta6–O14", "group": "OH", "length_ang": 1.932, "bond_order": 0.92, "charge": -0.8, "hydrogen_bonds_accepted": 0, "angle_from_the_leaving_atom": 177}]}, {"point": "saddle 3", "what": "Between the two ends of its descents, Ta6–O5 breaks.", "unstable_mode_per_cm": "76i", "that_mode_mostly_changes": ["O5–Ta6"], "free_energy_at_25_C_kJ_per_mol": {"ωB97M-V": -49.1, "PBE0-D3(BJ)": -28.7, "r²SCAN-D4": -50.6, "LC-ωPBE-D3(BJ)": -52.0, "ωB97M-V in C-PCM": -88.8}, "energy_without_thermal_terms_by_ωB97M-V_kJ_per_mol": -120.2, "centre": "Ta6", "centre's_charge": 1.93, "centre's_neighbours": [{"atoms": "Ta6–O5", "group": "OH(Ta), which leaves", "length_ang": 2.997, "bond_order": 0.05, "charge": -0.8, "hydrogen_bonds_accepted": 0}, {"atoms": "Ta6–O7", "group": "O", "length_ang": 1.766, "bond_order": 1.7, "charge": -0.81, "hydrogen_bonds_accepted": 0, "angle_from_the_leaving_atom": 170}, {"atoms": "Ta6–O8", "group": "OH", "length_ang": 1.99, "bond_order": 0.73, "charge": -0.87, "hydrogen_bonds_accepted": 1, "angle_from_the_leaving_atom": 64}, {"atoms": "Ta6–O9", "group": "OH", "length_ang": 1.987, "bond_order": 0.77, "charge": -0.86, "hydrogen_bonds_accepted": 0, "angle_from_the_leaving_atom": 74}, {"atoms": "Ta6–O10", "group": "O(N)", "length_ang": 2.079, "bond_order": 0.56, "charge": -0.61, "hydrogen_bonds_accepted": 0, "angle_from_the_leaving_atom": 85}, {"atoms": "Ta6–O14", "group": "OH", "length_ang": 2.016, "bond_order": 0.67, "charge": -0.83, "hydrogen_bonds_accepted": 1, "angle_from_the_leaving_atom": 79}]}, {"point": "the products' complex", "molecules": "TaH₉NO₆⁺ + TaH₄O₅⁻", "free_energy_at_25_C_kJ_per_mol": {"ωB97M-V": -55.3, "PBE0-D3(BJ)": -39.0, "r²SCAN-D4": -59.4, "LC-ωPBE-D3(BJ)": -58.9, "ωB97M-V in C-PCM": -86.1}, "energy_without_thermal_terms_by_ωB97M-V_kJ_per_mol": -134.4, "centre": "Ta6", "centre's_charge": 1.98, "centre's_neighbours": [{"atoms": "Ta6–O5", "group": "OH(Ta), which leaves", "length_ang": 4.433, "bond_order": 0, "charge": -0.85, "hydrogen_bonds_accepted": 0}, {"atoms": "Ta6–O1", "group": "OH₂", "length_ang": 2.252, "bond_order": 0.32, "charge": -0.72, "hydrogen_bonds_accepted": 0}, {"atoms": "Ta6–O7", "group": "OH", "length_ang": 1.997, "bond_order": 0.73, "charge": -0.86, "hydrogen_bonds_accepted": 0}, {"atoms": "Ta6–O8", "group": "OH", "length_ang": 1.939, "bond_order": 0.89, "charge": -0.81, "hydrogen_bonds_accepted": 0}, {"atoms": "Ta6–O9", "group": "OH", "length_ang": 1.923, "bond_order": 0.94, "charge": -0.79, "hydrogen_bonds_accepted": 0}, {"atoms": "Ta6–O10", "group": "O(N)", "length_ang": 2.096, "bond_order": 0.54, "charge": -0.58, "hydrogen_bonds_accepted": 1}, {"atoms": "Ta6–O14", "group": "OH", "length_ang": 1.901, "bond_order": 1.01, "charge": -0.78, "hydrogen_bonds_accepted": 0}]}], "barrier": {"at_25_C_kJ_per_mol": {"ωB97M-V": 63.1, "PBE0-D3(BJ)": 56.6, "r²SCAN-D4": 61.2, "LC-ωPBE-D3(BJ)": 63.6, "ωB97M-V in C-PCM": 77.2}, "range_over_the_methods_kJ_per_mol": 20.6, "that_range_as_percent_of_ωB97M-V's_barrier": 33, "by_ωB97M-V_it_runs": "from intermediate 1 to saddle 3", "its_parts_by_ωB97M-V_kJ_per_mol": {"energy_in_a_vacuum": 60.5, "the_continuum": 1.8, "zero_point_energy": -0.1, "thermal_enthalpy": -2.3, "minus_T_times_entropy": 3.2}, "the_same_rise_by_the_structures'_B3LYP-D4_kJ_per_mol": 58.1}, "rates": [{"celsius": 25, "barrier_by_ωB97M-V_kJ_per_mol": 63.1, "log10_of_the_rate_per_second_with_1_mol_per_L_of_etchant": {"ωB97M-V": 1.7, "PBE0-D3(BJ)": 2.9, "r²SCAN-D4": 2.1, "LC-ωPBE-D3(BJ)": 1.7, "ωB97M-V in C-PCM": -0.7}}, {"celsius": 80, "barrier_by_ωB97M-V_kJ_per_mol": 64.0, "log10_of_the_rate_per_second_with_1_mol_per_L_of_etchant": {"ωB97M-V": 3.4, "PBE0-D3(BJ)": 4.4, "r²SCAN-D4": 3.7, "LC-ωPBE-D3(BJ)": 3.3, "ωB97M-V in C-PCM": 1.3}}], "net_reaction": {"about": "That bond's reaction with the neutral reagent, between separate molecules in the continuum with no explicit water, each at 1 mol/L but for water, which is pure. Against eight measured equilibria, ωB97M-V's net reactions are 28 kJ/mol (109%) too favourable for the four in which HF replaces a borate's OH, and 6 (47%) off on average for the rest.", "smiles": "NO + [O]=[Ta]([OH])([OH])[O][Ta](=[O])([OH])[OH] >> N[O][Ta](=[O])([OH])[OH] + [O]=[Ta]([OH])([OH])[OH]", "free_energy_at_25_C_kJ_per_mol": {"ωB97M-V": -10.8, "PBE0-D3(BJ)": -12.2, "r²SCAN-D4": -15.9, "LC-ωPBE-D3(BJ)": -12.3, "CCSD(T)": -8.4, "ωB97M-V in C-PCM": -15.5}, "energy_without_thermal_terms_by_ωB97M-V_kJ_per_mol": -6.2}, "other_saddles_or_held_points": {"about": "These are the structures' own B3LYP-D4 energies, with no thermal terms, above the reactants' complex. None is on the paths above.", "list": [{"between": ["the reactants' complex", "an intermediate with the bond whole, and a new group other than water on the metal"], "is_a_saddle": true, "energy_kJ_per_mol": 5.1, "changing_bonds_ang": ["Ta–O 3.14"]}, {"between": ["intermediate 1", "an intermediate with the bond whole, and a new group other than water on the metal"], "is_a_saddle": true, "energy_kJ_per_mol": 27.1, "changing_bonds_ang": ["O–H 1.50", "O–H 1.33", "O–H 1.11", "O–H 1.04"]}, {"between": ["the products' complex", "intermediate 1"], "is_a_saddle": true, "energy_kJ_per_mol": 53.1, "changing_bonds_ang": ["O–Ta 3.51"]}]}, "starts_in_the_search": 8857, "series": ["MO(OH)₂–OMO(OH)₂, in which what changes is the element M", "TaO(OH)₂–OTaO(OH)₂ with each etchant"], "structures_ang": {"the separate cluster": ["O -0.142 1.440 -2.378", "Ta -0.532 1.682 -0.681", "O -2.404 2.093 -0.513", "O 0.510 3.146 0.005", "O -0.118 0.062 0.274", "Ta 0.558 -1.716 0.570", "O 1.246 -2.305 -0.937", "O -0.866 -2.887 1.118", "O 1.922 -1.690 1.924", "H -3.028 2.115 -1.255", "H 1.171 3.635 -0.509", "H -1.169 -3.655 0.610", "H 2.852 -1.922 1.772"], "the reactants' complex": ["O 2.158 -1.470 1.321", "Ta 0.375 -1.605 1.483", "O -0.129 -1.959 -0.493", "O -0.190 -3.523 1.607", "O -0.351 0.178 1.107", "Ta -0.947 1.721 0.127", "O -2.761 1.723 0.849", "O 0.829 1.820 -0.827", "O -1.653 2.817 -1.380", "O 3.116 -0.812 -1.015", "N 1.947 -0.488 -1.720", "O 0.150 -1.435 3.423", "O -1.541 0.057 -1.271", "O -0.348 3.127 1.341", "H -0.347 -2.868 -0.745", "H -0.123 -3.929 2.484", "H 1.006 2.542 -1.448", "H -1.224 2.836 -2.247", "H 1.569 0.464 -1.424", "H 1.196 -1.192 -1.520", "H 2.177 -0.486 -2.721", "H -0.681 -1.620 3.886", "H -1.498 0.227 -2.224", "H 2.801 -1.057 -0.081", "H -3.520 2.255 0.569", "H -1.046 -0.805 -1.078", "H -0.964 3.484 1.997"], "saddle 1": ["O -0.164 -1.715 0.798", "Ta 0.269 -1.331 -1.217", "O 2.150 -1.169 -0.494", "O -1.748 -1.401 -1.463", "O 0.042 0.574 -0.892", "Ta -0.780 2.072 0.046", "O -1.715 2.339 1.756", "O 0.698 -1.055 -3.113", "O -1.271 3.271 -1.148", "O 0.703 0.206 2.188", "N 1.995 0.447 1.700", "O 0.442 -3.270 -1.526", "O -2.571 0.760 -0.302", "O 0.939 2.793 0.698", "H 2.647 -1.985 -0.332", "H -2.224 -2.231 -1.319", "H -1.101 -1.863 0.993", "H 0.706 -0.191 -3.547", "H 2.004 1.436 1.366", "H 2.199 -0.192 0.872", "H 2.687 0.304 2.447", "H 0.322 -3.989 -0.891", "H -2.362 -0.130 -0.746", "H 0.332 -0.612 1.656", "H -2.500 2.904 1.815", "H -3.123 0.579 0.475", "H 1.423 3.450 0.178"], "intermediate 1": ["O 0.002 -0.713 1.962", "Ta 1.345 -1.414 0.281", "O 2.860 -0.732 1.317", "O 2.462 -2.011 -1.201", "O 0.806 0.294 -0.393", "Ta -0.227 1.956 -0.698", "O -1.167 1.376 1.017", "O -1.348 3.570 -0.581", "O 1.323 2.937 -0.003", "O -1.679 0.697 -1.603", "N -2.246 -0.345 -0.878", "O -0.288 -2.222 -0.591", "O 1.376 -3.048 1.417", "O 0.163 2.286 -2.582", "H 3.360 -1.197 2.003", "H 3.418 -1.853 -1.180", "H -1.819 3.890 0.201", "H 2.145 2.473 0.213", "H -1.567 -1.157 -0.801", "H -3.111 -0.654 -1.342", "H -2.466 -0.027 0.081", "H -0.537 -3.145 -0.438", "H -0.554 0.092 1.702", "H 0.585 -3.547 1.663", "H -1.889 1.890 1.405", "H -0.358 1.973 -3.335", "H -0.588 -1.369 2.364"], "saddle 2": ["O -1.112 -1.710 -1.494", "Ta -0.325 0.112 -1.925", "O 1.488 -0.681 -1.468", "O 0.121 -0.279 -3.791", "O -0.353 0.480 0.117", "Ta -0.161 -0.442 1.938", "O -0.696 -2.052 1.060", "O -1.874 -0.080 2.762", "O 0.714 -1.160 3.510", "O 0.464 1.465 2.323", "N 0.446 2.418 1.296", "O -2.173 0.638 -2.362", "O 0.192 1.997 -2.106", "O 1.890 -0.756 1.060", "H 1.975 -1.259 -2.071", "H 0.952 -0.664 -4.103", "H -2.615 -0.703 2.706", "H 1.644 -1.384 3.654", "H 1.396 2.786 1.167", "H -0.168 3.192 1.572", "H -0.010 1.557 0.388", "H -2.936 0.047 -2.417", "H -2.047 -1.892 -1.661", "H 2.366 -1.550 1.347", "H -0.883 -2.060 0.073", "H 1.838 -0.783 0.041", "H -0.132 2.763 -1.613"], "intermediate 2": ["O -1.323 0.781 -1.942", "Ta 0.324 1.219 -1.405", "O -0.164 2.146 0.310", "O 1.424 0.163 -2.667", "O 0.662 -0.464 -0.107", "Ta -0.377 -1.526 1.476", "O -1.103 0.222 1.870", "O 1.324 -1.402 2.445", "O 0.109 -3.138 0.469", "O -2.019 -1.652 0.147", "N -2.834 -0.562 -0.131", "O 0.507 2.904 -2.417", "O 2.548 1.774 -0.586", "O -1.250 -2.405 2.958", "H 0.491 2.612 0.849", "H 2.377 0.023 -2.585", "H 2.086 -0.927 2.082", "H -0.161 -3.353 -0.436", "H -3.763 -0.892 -0.425", "H -2.934 0.037 0.705", "H -2.390 0.017 -0.900", "H 1.339 3.397 -2.385", "H 1.292 -1.065 -0.532", "H 3.248 1.802 -1.259", "H 2.645 2.597 -0.081", "H -0.842 1.035 1.355", "H -1.213 -3.345 3.191"], "saddle 3": ["O 0.771 -1.940 -0.045", "Ta -0.361 -1.275 1.484", "O 1.120 0.369 1.748", "O -1.571 -2.784 1.236", "O -1.160 0.060 0.324", "Ta -0.023 2.073 -1.583", "O 0.362 3.396 -2.687", "O -1.454 2.744 -0.375", "O -1.348 1.010 -2.615", "O 1.277 0.544 -2.124", "N 0.837 -0.730 -2.449", "O 0.819 -2.105 2.803", "O -1.481 -0.570 2.955", "O 1.246 2.244 -0.026", "H 1.193 1.114 1.060", "H -1.401 -3.426 0.532", "H -2.299 3.025 -0.758", "H -1.972 0.444 -2.136", "H -0.101 -0.670 -2.887", "H 1.493 -1.159 -3.116", "H 0.785 -1.320 -1.562", "H 1.386 -1.688 3.465", "H -1.491 0.969 0.454", "H -1.371 -0.886 3.863", "H 1.358 -2.705 0.036", "H 2.018 0.143 2.036", "H 1.367 3.122 0.365"], "the products' complex": ["O 0.069 0.236 1.678", "Ta 0.210 2.190 -1.477", "O -1.716 1.902 -0.898", "O 0.266 3.744 -2.325", "O -0.087 0.788 -2.811", "Ta 0.548 -1.763 0.759", "O -1.267 -2.176 1.484", "O 1.396 -2.111 2.467", "O 0.924 -3.498 0.019", "O -0.687 -1.133 -0.813", "N -2.023 -0.797 -0.639", "O 0.420 2.546 0.524", "O 2.138 1.564 -1.373", "O 1.924 -0.777 -0.105", "H -2.027 2.415 -0.137", "H 1.653 -3.689 -0.591", "H 1.330 -1.550 3.253", "H 0.235 1.137 1.242", "H -2.100 0.261 -0.676", "H -2.335 -1.178 0.279", "H -2.586 -1.215 -1.392", "H 1.271 2.917 0.802", "H -0.192 -0.095 -2.399", "H -0.783 0.299 2.136", "H 2.763 2.104 -0.866", "H -1.408 -2.213 2.441", "H 2.065 0.089 -0.582"]}, "run_times": ["search by a learned potential (OrbMol-v2) plus a model of solvation (27 atoms): 550 s on 32 vCPUs (AMD EPYC).", "convergence of saddles, with the descents to their ends, by B3LYP-D4 in C-PCM water, in PySCF, 10 runs (27 atoms): 665 to 2,486 s each on 16 vCPUs (AMD EPYC, Intel Xeon).", "relaxation of the lowest candidates by B3LYP-D4 in C-PCM water, in PySCF, 9 runs (27 atoms): 144 to 916 s each on 16 vCPUs (AMD EPYC, Intel Xeon).", "search by a learned potential (OrbMol-v2) plus a model of solvation, 6 runs (5 to 27 atoms): 11 to 1,956 s each on 16 vCPUs (AMD EPYC, Intel Xeon).", "vibrations by B3LYP-D4 in C-PCM water, in PySCF, 7 runs (27 atoms): 761 to 1,401 s each on 32 vCPUs (AMD EPYC, Intel Xeon).", "def2-TZVPD single points in PySCF, in four functionals in SMD water, and in ωB97M-V also in C-PCM and a vacuum, 15 runs (27 atoms): 772 to 1,377 s each on 8 vCPUs (AMD EPYC, Intel Xeon).", "relaxation of the lowest candidates by B3LYP-D4 in C-PCM water, in PySCF (13 atoms): 449 s on 8 vCPUs (AMD EPYC).", "vibrations by B3LYP-D4 in C-PCM water, in PySCF (13 atoms): 232 s on 16 vCPUs (AMD EPYC).", "relaxation of the lowest candidates by B3LYP-D4 in C-PCM water, in PySCF, 6 runs (5 to 14 atoms): 19 to 164 s each on 4 vCPUs (AMD EPYC).", "vibrations by B3LYP-D4 in C-PCM water, in PySCF, 6 runs (5 to 14 atoms): 11 to 220 s each on 4 vCPUs (AMD EPYC, Intel Xeon).", "def2-TZVPD single points in PySCF, in four functionals in SMD water, and in ωB97M-V also in C-PCM and a vacuum, 7 runs (5 to 14 atoms): 28 to 359 s each on 4 vCPUs (AMD EPYC, Intel Xeon).", "search by a learned potential (OrbMol-v2) plus a model of solvation, 3 runs (5 to 10 atoms): 72 to 170 s each on 4 vCPUs (AMD EPYC)."]}